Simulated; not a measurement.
{"formula": "TlCrTeO6", "space_group": "P-31c", "property": "refractive index and optical absorption", "method": {"name": "r²SCAN by independent particles, moved to HSE06's gap, without excitons, local fields, phonons or spin–orbit coupling", "program": "dft", "known_error": "We have no test on magnets, and in our tests on 54 other crystals with direct gaps over 1.2 eV, it missed the refractive index measured below the gap by 3% on average."}, "notes": ["HSE06 can hold up moments and open a false gap in a compound that is really a metal, as many with one d electron or a mixed valence are.", "The onsets share the error of HSE06's gap. In our tests on 44 magnetic insulators of 3d metals, HSE06 missed the measured gap, mostly an edge of absorption, by 0.7 eV on average, and was usually too wide.", "The remaining notes are on the crystal's structure and ground state.", "r²SCAN can choose the wrong magnetic order, or give one to a crystal that really has none."], "caution": "Some of these results are doubtful; see the notes after them.", "structure": {"cell": {"a": 5.147, "c": 9.454}, "sites": [["Tl", "2b", 0, 0, 0], ["Cr", "2c", "1/3", "2/3", 0.25], ["Te", "2d", "2/3", "1/3", 0.25], ["O", "12i", 0.0058, 0.3679, 0.6382]], "relaxed_in": "r²SCAN", "starting_structure": "a calculated one from the Open Quantum Materials Database"}, "values": {"refractive_index_at_long_wavelengths": 2.2, "electronic_permittivity": 4.86, "refractive_index_at_589_nm": 2.35, "refractive_index_at_589_nm_by_polarisation": {"across c": 2.39, "along c": 2.26}, "birefringence_at_long_wavelengths": 0.104, "birefringence_at_589_nm": 0.174, "abbe_number": null, "onset_of_direct_absorption_at_1_per_μm_eV": 1.96, "onset_above_band_gap_eV": 0.23, "onset_of_direct_absorption_at_10_per_μm_eV": 3.3, "direct_absorption_at_589_nm_per_μm": 1.8, "efficiency_of_an_ideal_solar_cell_0.5_μm_thick_by_direct_absorption_percent": 21.5}, "ground_state": {"method": "r²SCAN", "program": "dft", "energy_above_hull_meV_per_atom": 0, "magnetic_order": "antiferromagnetic"}, "notes_on_the_results": {"notes": ["Every transition is moved up by 1.41 eV, which makes the least direct gap 1.77 eV, as in HSE06. The band gap in HSE06 is 1.72 eV, and without phonons nothing is absorbed between the two.", "The transition across r²SCAN's least direct gap is weak: its Kane energy 2|p|²/m is 0.08 eV, as a mean over polarisations (0.12 across c and 0.00 along c). That is summed over the 2 transitions within about 0.03 eV of the lowest. The first transition at that point whose mean Kane energy is 1 eV or more lies 1.71 eV higher.", "Some polarisation reaches 1 per μm at 1.79 eV, and at 2.56 eV all of them do, a spread of 0.77 eV. By axis, it is first reached at 1.82 eV across c and 2.55 eV along c.", "Up to 9 eV, the mean ε₂, smoothed by 0.1 eV, has peaks of 3.1 at 3.6 eV and 5.4 at 6.6 eV.", "Light of 589 nm lies above the direct gap, so the index there is the real part of a complex one, which we haven't tested and which can change fast with the wavelength. The mean index rises by 0.0174 from 656 to 486 nm, for an Abbe number of 77.4, which doesn't count, since the crystal absorbs at or near those wavelengths.", "Sunlight (AM1.5G) offers 21.8 mA/cm² above the band gap of 1.72 eV, of which a film 500 nm thick on a mirror, with no reflection at its front, absorbs 16.5. With only the radiative loss of a perfect absorber with that gap, a film's efficiency would be 21.5%. That is as uncertain as the absorption near the edge.", "The shift exceeds the gap that it corrects, so the strength of the absorption near the edge is uncertain. Where that absorption is strong, the index is uncertain too, even at long wavelengths. In a magnet one shift for all transitions is crude, and those within an ion's own shell, which colour many such crystals, are missing. If p, d or f levels of Tl and Te form a band edge, spin–orbit coupling mixes them, which can brighten a weak or forbidden transition, though not one that parity forbids, and can shrink the spread between polarisations.", "The order of its spins splits polarisations that the given structure makes alike, so the spread of the onsets is unsure, and the birefringence may owe something to that order.", "The remaining notes are on the crystal's structure and ground state.", "The ground state's band edges weren't searched for again with spin–orbit coupling, so its gap with that may be too wide.", "Without a U, the gap in r²SCAN of a compound with moments on an open d shell can be several times too narrow."]}, "run_times": {"this_property": ["HSE06 single point with band energies (36 atoms, 16 k-points, bands at 4 k-points, spin-polarised): 55 s on 16 vCPUs (AMD EPYC).", "r²SCAN single point with independent-particle optics (36 atoms, 128 k-points, 276 bands, k·p interpolation between the k-points, spin-polarised): 1.7 min on 16 vCPUs (AMD EPYC).", "r²SCAN single point with independent-particle optics (36 atoms, 128 k-points, 1 k-point for the optics, 61 empty bands, spin-polarised): 99 s on 16 vCPUs (Intel Xeon).", "Together these used 69 vCPU-minutes."]}}